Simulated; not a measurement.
{"formula": "NaPb2RhO6", "space_group": "R3", "property": "electric field gradients and quadrupole couplings", "method": {"name": "r²SCAN", "program": "dft", "known_error": "In our tests on 74 crystals, 83 quadrupole couplings of various elements lay typically 10% from the measured ones, and within 25% four times in five, though small ones can be far off."}, "notes": ["The gradients are for atoms at rest. Vzz is the tensor's principal value of largest size. A coupling is the size of eQVzz/h, for the isotope's tabulated quadrupole moment Q (Stone, IAEA, INDC(NDS)-0833, 2021). A site's number counts its element's sites in the structure's order.", "Spin–orbit coupling is left out, which can move the gradients at and beside Pb. In our tests it moved some heavy elements' by next to nothing, and Bi's in Bi₂Se₃ by over half.", "We haven't compared a gradient at Pb1 and Pb2 with measurement, so the known error doesn't cover it."], "structure": {"cell": {"a": 5.547, "c": 14.693}, "sites": [["Na", "3a", 0, 0, 0], ["Pb", "3a", 0, 0, 0.214], ["Pb", "3a", 0, 0, 0.7275], ["Rh", "3a", 0, 0, 0.5188], ["O", "9b", 0.0412, 0.3383, 0.1141], ["O", "9b", 0.0594, 0.6699, 0.2704]], "relaxed_in": "r²SCAN", "starting_structure": "a calculated one from the Alexandria database"}, "values": {"sites": {"Na": {"Vzz_1e21_V_per_m2": 0.55, "asymmetry": 0.0, "Vzz_axis": "along c", "isotope": "23Na", "quadrupole_coupling_size_MHz": 1.38, "highest_NQR_line_MHz": 0.69}, "Pb1": {"Vzz_1e21_V_per_m2": 18.3, "asymmetry": 0.0}, "Pb2": {"Vzz_1e21_V_per_m2": 11.4, "asymmetry": 0.0}, "Rh": {"Vzz_1e21_V_per_m2": -0.49, "asymmetry": 0.0}, "O1": {"Vzz_1e21_V_per_m2": -8.77, "asymmetry": 0.7, "isotope": "17O", "quadrupole_coupling_size_MHz": 5.43, "highest_NQR_line_MHz": 1.51}, "O2": {"Vzz_1e21_V_per_m2": -8.81, "asymmetry": 0.48, "isotope": "17O", "quadrupole_coupling_size_MHz": 5.45, "highest_NQR_line_MHz": 1.57}}}, "ground_state": {"method": "r²SCAN", "program": "dft", "energy_above_hull_meV_per_atom": 55, "magnetic_order": "none"}, "notes_on_the_results": {"notes": ["At Pb1, Pb2, Rh, O1 and O2, a coarser mesh of k-points may change the gradient by up to a quarter, or by 0.04 × 10²¹ V/m² where it is small."]}, "run_times": {"this_property": ["r²SCAN single point with electric field gradients, 2 runs (10 atoms): 27 s (12×12×12 k-mesh) and 34 s (15×15×15 k-mesh) on 16 vCPUs (Intel Xeon)."]}}